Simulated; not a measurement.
{"formula": "C8H8Cl2CoN4", "space_group": "I4_122", "property": "magnetic ground state among collinear orders", "method": {"name": "r²SCAN+rVV10", "program": "dft", "known_error": "On insulators without a U in our tests, it told rightly whether a magnet has a net moment or is an antiferromagnet in 124 of 135, missed measured ordered moments by 0.4 μB on average, and gave an order to 9 of 22 that really have none. Its competing phases and elements may have used one too. Put on one zero, their energies agreed within 0.13 meV per atom in nine of ten, but about one magnetic run in fifty ended in another state."}, "notes": ["The moments are spins alone, and a site's is that within a sphere whose radius is about 0.4 of its atom's shortest bond.", "Without a U, the gap in r²SCAN+rVV10 of a compound with moments on an open d shell can be several times too narrow."], "caution": "Some of these results are doubtful; see the notes after them.", "values": {"magnetic_order": "antiferromagnetic", "kind_of_order_is_decided_in_this_method": true, "net_moment_μB_per_formula_unit": 0.0, "site_moments_μB": {"Co": [2.57, -2.57], "Cl": [0.07, -0.07]}, "list_of_orders": [{"order": "the ground state's order (spins opposed in all of the Co–Co pairs at 6.12 Å and none at 7.29 Å)", "energy_meV_per_magnetic_atom": -5.2}, {"order": "spins opposed in 3/4 of the Co–Co pairs at 6.12 Å and half at 7.29 Å", "energy_meV_per_magnetic_atom": -3.9}, {"order": "spins opposed in half of the Co–Co pairs at 6.12 Å and none at 7.29 Å", "energy_meV_per_magnetic_atom": -2.6}, {"order": "spins opposed in half of the Co–Co pairs at 6.12 Å and all at 7.29 Å", "energy_meV_per_magnetic_atom": -2.6}, {"order": "parallel spins", "energy_meV_per_magnetic_atom": 0}]}, "structure": {"cell": {"a": 7.295, "c": 19.669}, "sites": [["Co", "4a", 0, 0, 0], ["C", "8f", 0.0616, 0.25, 0.125], ["C", "8f", 0.4284, 0.25, 0.125], ["C", "16g", 0.1646, 0.1704, 0.3242], ["N", "16g", 0.146, 0.1598, 0.075], ["H", "8f", 0.5764, 0.25, 0.125], ["H", "8f", 0.9134, 0.25, 0.125], ["H", "16g", 0.0971, 0.1044, 0.2818], ["Cl", "8e", 0.233, 0.767, 0]], "relaxed_in": "r²SCAN+rVV10", "starting_structure": "a measured one from the Crystallography Open Database"}, "ground_state": {"method": "r²SCAN+rVV10", "program": "dft", "energy_above_hull_meV_per_atom": 223}, "notes_on_the_results": {"notes": ["By their coarse meshes of k-points, the list's energies can be several meV off.", "Spins are opposed in all of the Co–Co pairs at 6.12 Å and in none at 7.29 Å. The spins form alternating (001) layers, 4.9 Å apart. With its spins parallel, the net moment is 3.00 μB per formula unit, which counts the spin outside the spheres too.", "This is the lowest state found from seven collinear starts. The list's distances and energies, per Co, are from rougher runs with fewer k-points, on the structure relaxed from parallel spins. With the full k-points, and relaxed only where that promised a gain, this state lies 5.2 meV per Co below parallel spins. Relaxing this order promised next to no gain, so its structure is the one to which the parallel start relaxed. The list leaves out further states, from −1.4 up."]}}